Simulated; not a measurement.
{"formula": "CuPO3F·2H2O", "space_group": "P2_1/c", "property": "magnetic ordering temperature, exchange couplings and magnons", "method": {"name": "r²SCAN+U+rVV10 (U = 3 eV on Cu) fit to collinear orders' energies, with a classical Monte Carlo", "program": "The DFT code and UppASD 6.0.2", "known_error": "Our tests had too few crystals with such spins to give its error."}, "notes": ["The couplings are from the energies of collinear orders, with the relaxed crystal held. 14 runs were made, in cells of up to 96 atoms. The k-meshes have 12 to 27 points.", "Without a U, this fit gave KCuF₃ five times its measured temperature, so with spins on Cu its temperatures may be far too high.", "The Curie–Weiss temperature is much rougher than an ordering temperature, and can have the wrong sign where couplings compete.", "A coupling's neighbours are the number of such pairs that an atom of its first site has, on average.", "With the same couplings, quantum spins S would have mean-field and Curie–Weiss temperatures (S + 1)/S times as large as these classical ones.", "With a U the couplings and magnons may still be too strong. Classical spins order too low, which can hide that in the temperature.", "The remaining notes are on the crystal's structure and ground state.", "In our tests on ten oxides and oxychlorides of divalent Cu, the gap in r²SCAN with a U missed measured ones by 0.4 eV on average, and was from 1.0 too narrow to 0.4 too wide.", "r²SCAN+U+rVV10 can choose the wrong magnetic order, or give one to a crystal that really has none."], "caution": "Some of these results are doubtful; see the notes after them.", "values": {"neel_temperature_K": 7.3, "mean_field_temperature_K": 17, "curie_weiss_temperature_K": -12, "model_keeps_the_order": true, "magnon_bandwidth_meV": 10, "fastest_magnon_speed_km_per_s": 4.0, "mean_spins_with_what_they_induce_μB": {"Cu": 1.0}, "chief_couplings": [{"pair": "Cu–Cu", "distance_Å": 3.23, "neighbours": 1, "spins": "opposed", "J_meV": -0.45}, {"pair": "Cu–Cu", "distance_Å": 4.65, "neighbours": 2, "spins": "parallel", "J_meV": 0.35}, {"pair": "Cu–Cu", "distance_Å": 5.1, "neighbours": 1, "spins": "opposed", "J_meV": -1.95}, {"pair": "Cu–Cu", "distance_Å": 5.99, "neighbours": 2, "spins": "opposed", "J_meV": -0.54}, {"pair": "Cu–Cu", "distance_Å": 6.3, "neighbours": 2, "spins": "opposed", "J_meV": -0.16}]}, "structure": {"cell": {"a": 7.501, "b": 7.678, "c": 9.071, "beta": 113.14}, "sites": [["Cu", "4e", 0.1124, 0.1842, 0.0482], ["H", "4e", 0.3088, 0.7376, 0.0253], ["H", "4e", 0.4111, -0.0075, 0.1159], ["H", "4e", 0.4442, 0.1715, 0.0417], ["H", "4e", 0.4971, 0.7197, 0.1841], ["P", "4e", 0.0456, 0.5052, 0.816], ["O", "4e", 0.0749, 0.5211, 0.6593], ["O", "4e", 0.0807, 0.676, 0.9068], ["O", "4e", 0.1581, 0.1464, 0.4134], ["O", "4e", 0.3914, 0.1213, 0.1169], ["O", "4e", 0.4387, 0.713, 0.585], ["F", "4e", 0.177, 0.5319, 0.2353]], "relaxed_in": "r²SCAN+U+rVV10 (U = 3 eV on Cu)", "starting_structure": "a measured one from the Crystallography Open Database"}, "ground_state": {"method": "r²SCAN+U+rVV10", "program": "dft", "energy_above_hull_meV_per_atom": 0, "magnetic_order": "antiferromagnetic"}, "notes_on_the_results": {"notes": ["They are fitted to E = −Σ J e·e over pairs of unit vectors, so a positive J favours parallel spins. There are 7 couplings, out to 6.8 Å, which take in those of longer bonds. Of the couplings, 2 are too small to tell from none, and taken as none. The fit misses the energies by 0.01 meV per spin, where those energies span 3.8 meV per spin.", "All of one atom's couplings add up to: Cu +4.51 meV. In such a sum each counts as positive where it favours this order. In the model, parallel spins lie 3.8 meV per spin above this order, with the structure held.", "In the model this order is stable against every small turn, so no spiral, canting or other order lies lower.", "In one direction its order has next to no stiffness, since its layers or chains are hardly coupled or since couplings cancel, and a lone layer or chain of such spins never quite orders. So the Monte Carlo's figure is only an estimate: the temperature at which the order spreads across the finite sample that was simulated, or across one of its layers. Whether and where the real crystal orders would depend on its anisotropy and on quantum fluctuations, which are left out.", "The magnons are from linear spin-wave theory without anisotropy. The long waves' speed in the slowest direction couldn't be settled."]}, "run_times": {"this_property": ["r²SCAN+U+rVV10 single point, 14 runs (spin-polarised): from 22 s (48 atoms, 3×3×3 k-mesh) to 56 s (96 atoms, 12 k-points) on 16 vCPUs (AMD EPYC), summing to 8.1 min.", "UppASD, classical Heisenberg Monte Carlo temperature scan with the model's ground state and spin waves (4 spins and 16 couplings per cell, supercells of some thousands of spins): 40 s on 16 vCPUs (Intel Xeon).", "Together these used 2.3 vCPU-hours."]}}